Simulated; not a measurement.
{"formula": "Ag3Cd2Cl8", "space_group": "C2/m", "property": "refractive index and optical absorption", "method": {"name": "r²SCAN+rVV10 by independent particles, moved to HSE06's gap, without excitons, local fields, phonons or spin–orbit coupling", "program": "dft", "known_error": "We have no test on magnets, and in our tests on 54 other crystals with direct gaps over 1.2 eV, it missed the refractive index measured below the gap by 3% on average."}, "notes": ["The onsets share the error of HSE06's gap. We have no test on such magnets, and in our tests on 44 magnetic insulators of 3d metals HSE06 missed the measured gap by 0.7 eV on average.", "The remaining notes are on the crystal's structure and ground state.", "r²SCAN+rVV10 can choose the wrong magnetic order, or give one to a crystal that really has none."], "caution": "Some of these results are doubtful; see the notes after them.", "structure": {"cell": {"a": 12.581, "b": 7.576, "c": 6.553, "beta": 93.69}, "sites": [["Ag", "2a", 0, 0, 0], ["Ag", "4h", 0, 0.2383, 0.5], ["Cd", "4i", 0.2702, 0, 0.0173], ["Cl", "4i", 0.1206, 0, 0.6673], ["Cl", "4i", 0.395, 0, 0.3434], ["Cl", "8j", 0.1427, 0.2408, 0.1643]], "relaxed_in": "r²SCAN+rVV10", "starting_structure": "a calculated one from the Alexandria database"}, "values": {"refractive_index_at_long_wavelengths": 2.82, "electronic_permittivity": 7.98, "refractive_index_at_589_nm": 2.13, "refractive_index_at_589_nm_by_polarisation": {"at 42° from a": 1.94, "along b": 2.11, "at 45° from c": 2.37}, "birefringence_at_long_wavelengths": 1.744, "birefringence_at_589_nm": 0.428, "abbe_number": null, "onset_of_direct_absorption_at_1_per_μm_eV": 0.69, "onset_above_band_gap_eV": 0.04, "onset_of_direct_absorption_at_10_per_μm_eV": 0.72, "direct_absorption_at_589_nm_per_μm": 8.4, "efficiency_of_an_ideal_solar_cell_0.5_μm_thick_by_direct_absorption_percent": 19.9}, "ground_state": {"method": "r²SCAN+rVV10", "program": "dft", "energy_above_hull_meV_per_atom": 47, "magnetic_order": "antiferromagnetic"}, "notes_on_the_results": {"notes": ["Every transition is moved up by 0.43 eV, which makes the least direct gap 0.69 eV, as in HSE06. The band gap in HSE06 is 0.65 eV, and without phonons nothing is absorbed between the two.", "The transition across r²SCAN+rVV10's least direct gap is weak: its Kane energy 2|p|²/m is 0.04 eV, as a mean over polarisations. No transition at that point up to 3.0 eV higher has a mean Kane energy of 1 eV. But absorption is strong just above that gap, so the transition across the least direct gap doesn't describe the edge.", "Some polarisation reaches 1 per μm at 0.69 eV, and at 0.89 eV all of them do, a spread of 0.20 eV. The first polarisation lies along b and the last at 25° from c, 88° apart.", "Up to 8 eV, the mean ε₂, smoothed by 0.1 eV, has peaks of 15 at 0.8 eV, 1.7 at 2.2 eV, 0.71 at 3.4 eV and 2.0 at 5.0 eV.", "Light of 589 nm lies above the direct gap, so the index there is the real part of a complex one, which we haven't tested and which can change fast with the wavelength. The mean index doesn't rise from 656 nm to 486, where it is 2.06 and 1.90, so it has no Abbe number.", "Sunlight (AM1.5G) offers 61.1 mA/cm² above the band gap of 0.65 eV, of which a film 500 nm thick on a mirror, with no reflection at its front, absorbs 57.0. With only the radiative loss of a perfect absorber with that gap, a film's efficiency would be 19.9%. That is as uncertain as the absorption near the edge.", "The shift exceeds the gap that it corrects, so the strength of the absorption near the edge is uncertain. Where that absorption is strong, the index is uncertain too, even at long wavelengths. In a magnet one shift for all transitions is crude, and those within an ion's own shell, which colour many such crystals, are missing.", "The remaining notes are on the crystal's structure and ground state.", "In r²SCAN+rVV10, a gap as narrow as this crystal's is often half the real one, or less."]}, "run_times": {"this_property": ["HSE06 single point with band energies, 2 runs (26 atoms, 12 k-points, spin-polarised): 88 s (bands at 7 k-points) and 99 s (bands at 10 k-points) on 32 vCPUs (Intel Xeon).", "PBEsol+U single point (26 atoms, 6 k-points, spin-polarised): 18 s on 4 vCPUs (Intel Xeon).", "HSE06 single point (26 atoms, 12 k-points, spin-polarised): 51 s on 32 vCPUs (Intel Xeon).", "r²SCAN+rVV10 single point with independent-particle optics (26 atoms, 192 k-points, 268 bands, k·p interpolation between the k-points, spin-polarised): 17 min on 16 vCPUs (Intel Xeon).", "r²SCAN+rVV10 single point with independent-particle optics (26 atoms, 192 k-points, 1 k-point for the optics, 33 empty bands, spin-polarised): 3.5 min on 16 vCPUs (Intel Xeon).", "Together these used 7.6 vCPU-hours."]}}